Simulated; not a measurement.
{"formula": "Hg2(H2S)(SH)", "space_group": "P1", "property": "Bader charges", "method": {"name": "r²SCAN+rVV10, with Bader's analysis of the density", "program": "our DFT code", "known_error": "In our tests on over 100 crystals, our DFT code's and VASP's mean charges of an element differed by 0.01 e in the median, and by about 0.3 e at most, in perchlorates, where our DFT code's match a calculation with all the electrons."}, "notes": ["Sites are numbered by element in the order of the structure's list, and are given only where an element's atoms differ by 0.05 e or more.", "A Bader charge is not an oxidation state: in a salt it's usually smaller, and in an alloy it also counts how the atoms share the space.", "Our own script averages the atoms' charges, and gives any maximum of the density on a bond between two like atoms of a non-metal or metalloid to those atoms.", "Electrons between the atoms, as in an electride, count as an atom's unless the density has a maximum there.", "The values leave out spin–orbit coupling."], "caution": "The crystal's structure or ground state is in some doubt; see the notes after the results.", "values": {"mean_charges_e": {"Hg": 0.2, "H": 0.02, "S": -0.24}, "charges_of_unlike_sites_e": {"H1": 0.04, "H2": 0.06, "H3": -0.03, "S1": -0.38, "S2": -0.1}, "mean_basin_volumes_Å3": {"Hg": 30.2, "H": 6.7, "S": 28.8}}, "structure": {"cell": {"a": 4.63, "b": 5.763, "c": 6.264, "alpha": 58.59, "beta": 79.24, "gamma": 76.13}, "sites": [["Hg", "1a", 0, 0, 0], ["Hg", "1a", 0.4228, 0.2571, 0.0051], ["H", "1a", -0.1161, 0.716, 0.5381], ["H", "1a", 0.5698, 0.0182, 0.5491], ["H", "1a", 0.964, 0.3558, 0.3777], ["S", "1a", 0.2169, 0.4599, 0.3198], ["S", "1a", 0.7361, 0.7806, 0.7138]], "relaxed_in": "r²SCAN+rVV10", "starting_structure": "a calculated one from the Alexandria database"}, "ground_state": {"method": "r²SCAN+rVV10", "program": "our DFT code", "energy_above_hull_meV_per_atom": 112, "magnetic_order": "none"}, "notes_on_the_results": {"notes": ["The remaining notes are on the crystal's structure and ground state.", "The crystal's relaxation moved far from the starting structure."]}, "run_times": {"this_property": ["Our DFT code, r²SCAN+rVV10 single point with Bader charges (7 atoms, 693 k-points): 25 s on 16 vCPUs (Intel Xeon)."]}}